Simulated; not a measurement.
{"formula": "AgAu2GeTe4", "space_group": "I-42m", "property": "Bader charges", "method": {"name": "r²SCAN+rVV10, with Bader's analysis of the density", "program": "our DFT code", "known_error": "In our tests on over 100 crystals, our DFT code's and VASP's mean charges of an element differed by 0.01 e in the median, and by about 0.3 e at most, in perchlorates, where our DFT code's match a calculation with all the electrons."}, "notes": ["A Bader charge is not an oxidation state: in a salt it's usually smaller, and in an alloy it also counts how the atoms share the space.", "Our own script averages the atoms' charges, and gives any maximum of the density on a bond between two like atoms of a non-metal or metalloid to those atoms.", "Electrons between the atoms, as in an electride, count as an atom's unless the density has a maximum there.", "The values leave out spin–orbit coupling."], "values": {"mean_charges_e": {"Ag": 0.12, "Au": -0.27, "Ge": 0.4, "Te": 0.0}, "mean_basin_volumes_Å3": {"Ag": 24.7, "Au": 28.6, "Ge": 21.7, "Te": 34.1}}, "structure": {"cell": {"a": 6.224, "c": 12.387}, "sites": [["Ag", "2a", 0, 0, 0], ["Au", "4d", 0, 0.5, 0.25], ["Ge", "2b", 0, 0, 0.5], ["Te", "8i", 0.2425, 0.2425, 0.3749]], "relaxed_in": "r²SCAN+rVV10", "starting_structure": "a calculated one from the Alexandria database"}, "ground_state": {"method": "r²SCAN+rVV10", "program": "our DFT code", "energy_above_hull_meV_per_atom": 67, "magnetic_order": "none"}, "run_times": {"this_property": ["Our DFT code, r²SCAN+rVV10 single point with Bader charges (8 atoms, 392 k-points): 39 s on 4 vCPUs (AMD EPYC)."]}}